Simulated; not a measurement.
{"material": "amorphous Ta₂O₅ on InGaP₂", "family": "amorphous insulators on silicon, germanium and other cubic channels", "design": {"channel": "InGaP2", "host": "Ta", "guest": null, "share": 0.5, "nitrogen": 0}, "what": "one periodic stack of amorphous Ta₂O₅ and InGaP₂(001), with two interfaces", "formula": "Ga24In24Ta36O102P40", "method": "A stack is periodic, with two abrupt interfaces on InGaP₂(001), and has no native oxide, interlayer, hydrogen or fixed charge. Both of the channel's faces end in Ga and In. The insulator has just enough extra anions to take the electrons of the faces' cut bonds. The channel is an unstrained, ordered cell of eight atoms, and not a random alloy. The insulator was melted and quenched between the faces by the learned potential PET-MAD, with every mass set to 25 u, under restraints that keep the channel whole, its back bonds free of anions, the anions apart and the film unpolarised. Then r²SCAN relaxed it for up to about eight steps at one k-point, with the channel's inner planes held, and lined up the two sides by the potentials at their atoms. The insulator's edges are medians over 6 cells of the glass alone, which PET-MAD quenched and r²SCAN relaxed. They are from PBE0 with 1/ε∞ of exact exchange, in one snapshot of PET-MAD's zero-point and 300 K vibrations. The channel's edges are HSE06's at r²SCAN's lattice, with the valence edge raised as spin–orbit coupling raises r²SCAN's. The code is our DFT code, but for the channel's lattice and spin–orbit shift and the glass's ε∞, which are VASP's.", "check_against_measurements": {"summary": "This method failed its check, against internal photoemission from one group on 12 channels and photoemission from seven groups on silicon. Between channels, a change in the insulator's conduction edge over the channel's valence edge was 0.68 eV off (root mean square), where 0.5 was allowed and predicting no change gives 0.70. A change of insulator was 0.69 eV off for electrons, against 0.64, and 0.87 for holes, against 0.92. Without silica, both were about twice as far off as predicting no change. Against internal photoemission, the conduction edges of insulators other than silica lay 0.5 eV too low on silicon, on average, and 0.5 eV too high on germanium. Barriers for holes were 0.7 eV too high on average, and Al₂O₃'s and HfO₂'s on silicon 0.9 to 2.3 eV too high. Nine of the alloy channels weren't compared, SiGe among them. The channel's gap, which the barrier for electrons subtracts, is unchecked, as are the density, the permittivity and the bonds.", "properties": {}}, "caveats": ["The potential feels no long-range field, and it sets where the ions near the interface end up, and so the interface's dipole. Melting eight pairs again in r²SCAN moved their mean barriers by up to 0.7 eV, and the standard errors leave that out.", "A stack has a gap if r²SCAN gives it over 0.3 eV at its one k-point. The others are averaged in, and the mean is unsound if they are the majority.", "By our own rule, a cell is partly crystallised if its cations' strongest Bragg peak is over half a perfect crystal's. Glassy ones have 0.15 to 0.4 of it, and some lie between.", "The hybrid's gaps of these glasses can miss those of real films by about 2 eV either way. Silica's is 9.9 eV against a measured 8.9 (Afanas'ev and Stesmans, 2000)."], "this_stack": {"electron_barrier_ev": 1.722, "hole_barrier_ev": 2.216, "r2scan_gap_at_one_k_point_ev": 1.929}, "mean_of_all_stacks": {"electron_barrier_ev": 1.179, "hole_barrier_ev": 2.759, "percent_with_a_gap": 100.0}, "partly_crystallised": false, "strongest_bragg_peak_of_the_cations": 0.305, "mean_atom_of_the_channel_faces": {"bonds_to_insulator_anions": 2.375, "bonds_to_insulator_cations": 0.125, "bonds_along_the_face": 0.0, "share_with_under_four_bonds": 0.0}, "largest_force_left_ev_angstrom": 0.266, "quench_ps": 13.8, "structure_from_learned_potential": {"lattice_angstrom": [[11.355, 0.0, 0.0], [0.0, 11.355, 0.0], [0.0, 0.0, 32.871]], "sites_fractional": [["Ga", 0.9895, 0.9856, 0.4281], ["In", 0.2173, 0.1909, 0.4427], ["Ga", 0.9984, 0.5126, 0.4231], ["In", 0.237, 0.7278, 0.4249], ["Ga", 0.5148, 0.0278, 0.4299], ["In", 0.7924, 0.2808, 0.4346], ["Ga", 0.5432, 0.523, 0.4344], ["In", 0.7758, 0.7496, 0.433], ["P", 0.1195, 0.3635, 0.3934], ["P", 0.3794, 0.1346, 0.3903], ["P", 0.1214, 0.8776, 0.3851], ["P", 0.4018, 0.6253, 0.3902], ["P", 0.6248, 0.3732, 0.3917], ["P", 0.8877, 0.1284, 0.3888], ["P", 0.6255, 0.8798, 0.3934], ["P", 0.8868, 0.6327, 0.3808], ["Ga", 0.0046, 0.2531, 0.3457], ["In", 0.2568, 0.0056, 0.3445], ["Ga", 0.005, 0.7562, 0.3426], ["In", 0.2526, 0.4949, 0.3481], ["Ga", 0.5008, 0.2565, 0.3472], ["In", 0.7511, 0.0023, 0.346], ["Ga", 0.5058, 0.7578, 0.3469], ["In", 0.7477, 0.4986, 0.3445], ["P", 0.1144, 0.125, 0.3023], ["P", 0.3856, 0.375, 0.3023], ["P", 0.1144, 0.625, 0.3023], ["P", 0.3856, 0.875, 0.3023], ["P", 0.6144, 0.125, 0.3023], ["P", 0.8856, 0.375, 0.3023], ["P", 0.6144, 0.625, 0.3023], ["P", 0.8856, 0.875, 0.3023], ["Ga", 0.0, 0.0, 0.2591], ["In", 0.25, 0.25, 0.2591], ["Ga", 0.0, 0.5, 0.2591], ["In", 0.25, 0.75, 0.2591], ["Ga", 0.5, 0.0, 0.2591], ["In", 0.75, 0.25, 0.2591], ["Ga", 0.5, 0.5, 0.2591], ["In", 0.75, 0.75, 0.2591], ["P", 0.1144, 0.375, 0.2159], ["P", 0.3856, 0.125, 0.2159], ["P", 0.1144, 0.875, 0.2159], ["P", 0.3856, 0.625, 0.2159], ["P", 0.6144, 0.375, 0.2159], ["P", 0.8856, 0.125, 0.2159], ["P", 0.6144, 0.875, 0.2159], ["P", 0.8856, 0.625, 0.2159], ["Ga", 0.0, 0.25, 0.1727], ["In", 0.25, 0.0, 0.1727], ["Ga", 0.0, 0.75, 0.1727], ["In", 0.25, 0.5, 0.1727], ["Ga", 0.5, 0.25, 0.1727], ["In", 0.75, 0.0, 0.1727], ["Ga", 0.5, 0.75, 0.1727], ["In", 0.75, 0.5, 0.1727], ["P", 0.1144, 0.125, 0.1295], ["P", 0.3856, 0.375, 0.1295], ["P", 0.1144, 0.625, 0.1295], ["P", 0.3856, 0.875, 0.1295], ["P", 0.6144, 0.125, 0.1295], ["P", 0.8856, 0.375, 0.1295], ["P", 0.6144, 0.625, 0.1295], ["P", 0.8856, 0.875, 0.1295], ["Ga", 0.0021, 0.0004, 0.0839], ["In", 0.2467, 0.2544, 0.0878], ["Ga", 0.003, 0.4962, 0.0882], ["In", 0.2492, 0.7528, 0.0845], ["Ga", 0.4989, 0.0028, 0.0869], ["In", 0.7466, 0.2489, 0.0838], ["Ga", 0.4985, 0.4981, 0.0864], ["In", 0.7472, 0.753, 0.0868], ["P", 0.1131, 0.3752, 0.0437], ["P", 0.3916, 0.1385, 0.0468], ["P", 0.1206, 0.8786, 0.0374], ["P", 0.3811, 0.6194, 0.0421], ["P", 0.5962, 0.3659, 0.043], ["P", 0.8869, 0.1249, 0.0388], ["P", 0.6168, 0.8835, 0.0414], ["P", 0.8857, 0.6187, 0.0479], ["Ga", 0.9947, 0.2666, 0.9955], ["In", 0.2486, 0.0425, 1.0], ["Ga", 0.0021, 0.7292, 0.0034], ["In", 0.2437, 0.4967, 0.9969], ["Ga", 0.4724, 0.2504, 0.9874], ["In", 0.7807, 0.9704, 0.997], ["Ga", 0.5187, 0.733, 0.0064], ["In", 0.7404, 0.4954, 0.0103], ["O", 0.3429, 0.4762, 0.7489], ["O", 0.0269, 0.8959, 0.5198], ["O", 0.0178, 0.9083, 0.917], ["O", 0.7174, 0.2436, 0.5657], ["O", 0.8779, 0.3589, 0.6826], ["O", 0.2507, 0.3145, 0.4868], ["Ta", 0.5676, 0.9478, 0.5681], ["Ta", 0.3412, 0.4101, 0.9093], ["O", 0.3546, 0.3531, 0.9693], ["Ta", 0.035, 0.3805, 0.654], ["Ta", 0.1149, 0.2727, 0.8408], ["O", 0.0526, 0.5056, 0.6983], ["Ta", 0.0864, 0.0552, 0.9167], ["O", 0.7967, 0.2105, 0.4933], ["O", 0.0654, 0.5299, 0.8708], ["O", 0.7808, 0.542, 0.6331], ["O", 0.1286, 0.2727, 0.6719], ["O", 0.9797, 0.5442, 0.7876], ["O", 0.662, 0.0017, 0.8275], ["O", 0.377, 0.5039, 0.6588], ["O", 0.3924, 0.1081, 0.9612], ["O", 0.6107, 0.2622, 0.9549], ["O", 0.886, 0.8233, 0.9775], ["O", 0.8802, 0.6624, 0.494], ["Ta", 0.4081, 0.1025, 0.9018], ["O", 0.2761, 0.7422, 0.6775], ["O", 0.1237, 0.4781, 0.6155], ["Ta", 0.5789, 0.6373, 0.9275], ["O", 0.1445, 0.7017, 0.7538], ["O", 0.4275, 0.9298, 0.4624], ["Ta", 0.4549, 0.4782, 0.7058], ["O", 0.0868, 0.1273, 0.9699], ["O", 0.6328, 0.0465, 0.53], ["Ta", 0.2806, 0.0663, 0.5974], ["O", 0.4958, 0.6396, 0.7042], ["O", 0.7513, 0.1989, 0.889], ["O", 0.3961, 0.2468, 0.7957], ["O", 0.7983, 0.9631, 0.6727], ["O", 0.65, 0.8982, 0.7327], ["O", 0.925, 0.7115, 0.8579], ["O", 0.0869, 0.6342, 0.451], ["O", 0.3318, 0.6676, 0.6012], ["Ta", 0.1468, 0.8345, 0.6604], ["Ta", 0.8837, 0.8307, 0.651], ["O", 0.2869, 0.4885, 0.5502], ["O", 0.2452, 0.03, 0.9106], ["Ta", 0.1884, 0.6014, 0.5855], ["O", 0.5589, 0.0303, 0.9029], ["O", 0.2198, 0.9424, 0.5545], ["O", 0.9265, 0.8512, 0.4518], ["O", 0.4504, 0.2998, 0.7055], ["Ta", 0.3979, 0.1557, 0.6915], ["O", 0.4834, 0.2852, 0.5291], ["Ta", 0.8862, 0.8197, 0.8188], ["O", 0.0241, 0.1512, 0.8778], ["O", 0.7145, 0.7469, 0.9139], ["O", 0.4838, 0.7543, 0.9515], ["O", 0.9485, 0.3063, 0.6066], ["Ta", 0.6137, 0.6216, 0.816], ["O", 0.5577, 0.6314, 0.6185], ["O", 0.221, 0.7943, 0.4845], ["O", 0.4438, 0.8498, 0.5417], ["O", 0.2465, 0.9503, 0.6369], ["O", 0.119, 0.721, 0.6181], ["O", 0.244, 0.9265, 0.7882], ["Ta", 0.0264, 0.7389, 0.4958], ["Ta", 0.6352, 0.2108, 0.5111], ["Ta", 0.7069, 0.6711, 0.5984], ["Ta", 0.5942, 0.8961, 0.7849], ["O", 0.4532, 0.5251, 0.9265], ["O", 0.0913, 0.6111, 0.9789], ["O", 0.7774, 0.9764, 0.9334], ["Ta", 0.8766, 0.2691, 0.5577], ["O", 0.011, 0.931, 0.8085], ["O", 0.2997, 0.11, 0.7339], ["O", 0.6765, 0.4834, 0.9275], ["O", 0.0616, 0.0899, 0.4656], ["O", 0.7263, 0.778, 0.8059], ["Ta", 0.3648, 0.4046, 0.8005], ["O", 0.1993, 0.3822, 0.8078], ["O", 0.4688, 0.9979, 0.7771], ["O", 0.4253, 0.0531, 0.5731], ["O", 0.1727, 0.1533, 0.567], ["O", 0.5179, 0.7498, 0.7919], ["O", 0.8813, 0.4329, 0.898], ["Ta", 0.0981, 0.0476, 0.5245], ["Ta", 0.3273, 0.9067, 0.5067], ["Ta", 0.0013, 0.6169, 0.7359], ["O", 0.8637, 0.7478, 0.6018], ["O", 0.3765, 0.0586, 0.8477], ["O", 0.0108, 0.9223, 0.6347], ["Ta", 0.8687, 0.8004, 0.9169], ["O", 0.9625, 0.1318, 0.5422], ["O", 0.3683, 0.4624, 0.8552], ["O", 0.6571, 0.8087, 0.5685], ["O", 0.2147, 0.5051, 0.9302], ["O", 0.94, 0.7721, 0.7653], ["O", 0.1741, 0.1468, 0.8113], ["O", 0.1154, 0.9206, 0.7134], ["Ta", 0.3667, 0.3947, 0.5132], ["O", 0.5606, 0.6433, 0.8673], ["O", 0.637, 0.6304, 0.9857], ["O", 0.7621, 0.5427, 0.8273], ["O", 0.4362, 0.4904, 0.475], ["O", 0.6715, 0.6045, 0.4582], ["O", 0.3346, 0.1718, 0.639], ["O", 0.9267, 0.6486, 0.9316], ["O", 0.5833, 0.1496, 0.46], ["O", 0.8753, 0.444, 0.4522], ["Ta", 0.7413, 0.3347, 0.9291], ["O", 0.7163, 0.5772, 0.5496], ["Ta", 0.0345, 0.5148, 0.9281], ["O", 0.6661, 0.3887, 0.4929], ["Ta", 0.9228, 0.4953, 0.8409], ["O", 0.5279, 0.495, 0.7961], ["O", 0.5273, 0.0584, 0.6898], ["O", 0.8355, 0.9177, 0.8663], ["Ta", 0.1084, 0.8607, 0.765], ["O", 0.0397, 0.3698, 0.9542], ["O", 0.433, 0.2611, 0.8966], ["O", 0.6252, 0.9989, 0.6185], ["O", 0.9618, 0.3387, 0.8278], ["O", 0.4905, 0.8378, 0.6545], ["Ta", 0.3234, 0.0771, 0.7922], ["Ta", 0.7735, 0.4826, 0.6849], ["O", 0.2073, 0.3036, 0.8864], ["Ta", 0.6322, 0.9241, 0.672], ["O", 0.709, 0.7732, 0.6544], ["Ta", 0.7733, 0.5117, 0.5006], ["O", 0.2563, 0.061, 0.4935], ["O", 0.8865, 0.4155, 0.5316], ["O", 0.0948, 0.6548, 0.5388], ["O", 0.624, 0.4379, 0.7005], ["Ta", 0.7134, 0.0384, 0.8822], ["O", 0.8318, 0.5896, 0.7228], ["Ta", 0.4231, 0.6852, 0.6516], ["O", 0.83, 0.3384, 0.9773], ["O", 0.9872, 0.7428, 0.686]]}, "structure_after_r2scan": {"lattice_angstrom": [[11.355, 0.0, 0.0], [0.0, 11.355, 0.0], [0.0, 0.0, 32.871]], "sites_fractional": [["Ga", 0.9862, 0.9835, 0.4277], ["In", 0.2131, 0.1884, 0.4414], ["Ga", 0.9928, 0.5099, 0.4229], ["In", 0.2329, 0.7246, 0.4252], ["Ga", 0.5084, 0.0226, 0.4295], ["In", 0.7856, 0.2783, 0.4349], ["Ga", 0.5362, 0.5196, 0.4343], ["In", 0.7706, 0.7465, 0.4336], ["P", 0.1161, 0.3616, 0.3935], ["P", 0.3773, 0.1344, 0.3898], ["P", 0.1194, 0.8756, 0.3852], ["P", 0.3983, 0.625, 0.39], ["P", 0.6198, 0.3704, 0.3916], ["P", 0.8849, 0.1281, 0.3888], ["P", 0.6226, 0.8773, 0.3934], ["P", 0.8832, 0.6325, 0.3807], ["Ga", 0.0026, 0.2517, 0.3456], ["In", 0.2553, 0.0039, 0.3446], ["Ga", 0.0031, 0.7546, 0.3426], ["In", 0.2506, 0.4933, 0.3484], ["Ga", 0.4995, 0.2544, 0.3467], ["In", 0.7494, 0.0004, 0.3463], ["Ga", 0.5042, 0.7566, 0.3467], ["In", 0.7451, 0.4959, 0.3449], ["P", 0.1144, 0.125, 0.3023], ["P", 0.3856, 0.375, 0.3023], ["P", 0.1144, 0.625, 0.3023], ["P", 0.3856, 0.875, 0.3023], ["P", 0.6144, 0.125, 0.3023], ["P", 0.8856, 0.375, 0.3023], ["P", 0.6144, 0.625, 0.3023], ["P", 0.8856, 0.875, 0.3023], ["Ga", 0.0, 0.0, 0.2591], ["In", 0.25, 0.25, 0.2591], ["Ga", 0.0, 0.5, 0.2591], ["In", 0.25, 0.75, 0.2591], ["Ga", 0.5, 0.0, 0.2591], ["In", 0.75, 0.25, 0.2591], ["Ga", 0.5, 0.5, 0.2591], ["In", 0.75, 0.75, 0.2591], ["P", 0.1144, 0.375, 0.2159], ["P", 0.3856, 0.125, 0.2159], ["P", 0.1144, 0.875, 0.2159], ["P", 0.3856, 0.625, 0.2159], ["P", 0.6144, 0.375, 0.2159], ["P", 0.8856, 0.125, 0.2159], ["P", 0.6144, 0.875, 0.2159], ["P", 0.8856, 0.625, 0.2159], ["Ga", 0.0, 0.25, 0.1727], ["In", 0.25, 0.0, 0.1727], ["Ga", 0.0, 0.75, 0.1727], ["In", 0.25, 0.5, 0.1727], ["Ga", 0.5, 0.25, 0.1727], ["In", 0.75, 0.0, 0.1727], ["Ga", 0.5, 0.75, 0.1727], ["In", 0.75, 0.5, 0.1727], ["P", 0.1144, 0.125, 0.1295], ["P", 0.3856, 0.375, 0.1295], ["P", 0.1144, 0.625, 0.1295], ["P", 0.3856, 0.875, 0.1295], ["P", 0.6144, 0.125, 0.1295], ["P", 0.8856, 0.375, 0.1295], ["P", 0.6144, 0.625, 0.1295], ["P", 0.8856, 0.875, 0.1295], ["Ga", 0.0014, 0.0021, 0.0852], ["In", 0.2451, 0.2543, 0.0875], ["Ga", 0.0034, 0.4957, 0.0881], ["In", 0.2481, 0.7533, 0.0855], ["Ga", 0.4981, 0.0028, 0.0873], ["In", 0.7488, 0.2466, 0.085], ["Ga", 0.5031, 0.4949, 0.0865], ["In", 0.7465, 0.7526, 0.0857], ["P", 0.1117, 0.3748, 0.0425], ["P", 0.3903, 0.1374, 0.0472], ["P", 0.1255, 0.888, 0.0391], ["P", 0.3826, 0.6195, 0.0444], ["P", 0.6015, 0.361, 0.0426], ["P", 0.8906, 0.1269, 0.041], ["P", 0.6106, 0.8849, 0.0412], ["P", 0.8888, 0.6178, 0.0474], ["Ga", 0.9922, 0.2713, 0.9929], ["In", 0.2608, 0.036, 0.9968], ["Ga", 0.0117, 0.7392, 0.0083], ["In", 0.2561, 0.4924, 0.9997], ["Ga", 0.4769, 0.2424, 0.9882], ["In", 0.7741, 0.9809, 0.9998], ["Ga", 0.511, 0.7353, 0.0057], ["In", 0.7419, 0.4972, 0.0095], ["O", 0.3212, 0.4666, 0.7497], ["O", 0.0224, 0.8944, 0.5188], ["O", 0.0007, 0.9319, 0.9263], ["O", 0.7061, 0.2401, 0.5648], ["O", 0.8612, 0.3484, 0.6813], ["O", 0.2441, 0.3124, 0.4854], ["Ta", 0.5602, 0.9452, 0.5695], ["Ta", 0.3461, 0.3867, 0.9099], ["O", 0.349, 0.3357, 0.9706], ["Ta", 0.0176, 0.3692, 0.6528], ["Ta", 0.1046, 0.2738, 0.8418], ["O", 0.0419, 0.4918, 0.697], ["Ta", 0.0882, 0.0635, 0.9206], ["O", 0.788, 0.2072, 0.4937], ["O", 0.0316, 0.4959, 0.8764], ["O", 0.7552, 0.5294, 0.6323], ["O", 0.1089, 0.2571, 0.6686], ["O", 0.9645, 0.5176, 0.7827], ["O", 0.6844, 0.976, 0.8231], ["O", 0.3658, 0.4972, 0.6602], ["O", 0.4203, 0.0918, 0.9621], ["O", 0.6056, 0.2547, 0.9526], ["O", 0.879, 0.8239, 0.9846], ["O", 0.8705, 0.6605, 0.4923], ["Ta", 0.4046, 0.081, 0.9034], ["O", 0.2594, 0.7404, 0.6762], ["O", 0.1055, 0.4734, 0.6151], ["Ta", 0.5872, 0.6104, 0.9325], ["O", 0.1305, 0.6888, 0.7544], ["O", 0.4185, 0.9216, 0.4602], ["Ta", 0.4389, 0.4753, 0.7085], ["O", 0.088, 0.1508, 0.9696], ["O", 0.6198, 0.0452, 0.5308], ["Ta", 0.269, 0.065, 0.5988], ["O", 0.4759, 0.6386, 0.7056], ["O", 0.7385, 0.1705, 0.8861], ["O", 0.3811, 0.24, 0.7985], ["O", 0.7799, 0.9425, 0.6822], ["O", 0.6038, 0.8777, 0.7332], ["O", 0.9126, 0.6666, 0.8432], ["O", 0.0804, 0.6327, 0.4505], ["O", 0.3149, 0.6573, 0.6022], ["Ta", 0.1274, 0.828, 0.6596], ["Ta", 0.865, 0.8168, 0.6543], ["O", 0.2715, 0.4856, 0.5493], ["O", 0.247, 0.0124, 0.9268], ["Ta", 0.1716, 0.5942, 0.5848], ["O", 0.5455, 0.9988, 0.8914], ["O", 0.2157, 0.9428, 0.5538], ["O", 0.9218, 0.8493, 0.451], ["O", 0.4351, 0.2955, 0.7084], ["Ta", 0.3872, 0.1512, 0.6933], ["O", 0.4732, 0.284, 0.5283], ["Ta", 0.8682, 0.7982, 0.8168], ["O", 0.0285, 0.1472, 0.878], ["O", 0.7268, 0.717, 0.9222], ["O", 0.4821, 0.7293, 0.9494], ["O", 0.9333, 0.301, 0.6046], ["Ta", 0.5999, 0.6101, 0.8168], ["O", 0.5402, 0.6287, 0.6176], ["O", 0.2133, 0.7896, 0.4848], ["O", 0.4373, 0.8502, 0.5411], ["O", 0.2191, 0.9512, 0.6367], ["O", 0.105, 0.7209, 0.6157], ["O", 0.2285, 0.9202, 0.7885], ["Ta", 0.0184, 0.7375, 0.4948], ["Ta", 0.6238, 0.2099, 0.5109], ["Ta", 0.692, 0.6647, 0.5978], ["Ta", 0.5761, 0.8835, 0.7878], ["O", 0.4755, 0.4863, 0.9289], ["O", 0.1122, 0.6352, 0.9816], ["O", 0.754, 0.9635, 0.9358], ["Ta", 0.8652, 0.2636, 0.555], ["O", 0.9974, 0.9078, 0.8106], ["O", 0.2951, 0.0963, 0.7363], ["O", 0.7084, 0.4732, 0.9461], ["O", 0.058, 0.0893, 0.4648], ["O", 0.7082, 0.7552, 0.8021], ["Ta", 0.3548, 0.3988, 0.8017], ["O", 0.1915, 0.3912, 0.813], ["O", 0.4595, 0.9988, 0.7914], ["O", 0.4195, 0.0458, 0.5792], ["O", 0.1693, 0.1532, 0.5655], ["O", 0.4944, 0.7462, 0.8029], ["O", 0.8098, 0.4045, 0.8813], ["Ta", 0.0938, 0.0462, 0.5233], ["Ta", 0.3211, 0.9033, 0.5057], ["Ta", 0.9894, 0.6008, 0.7351], ["O", 0.85, 0.7316, 0.6045], ["O", 0.3202, 0.0543, 0.8548], ["O", 0.9829, 0.9148, 0.6363], ["Ta", 0.8611, 0.8067, 0.9259], ["O", 0.9576, 0.1286, 0.541], ["O", 0.3731, 0.4506, 0.8577], ["O", 0.6488, 0.8046, 0.568], ["O", 0.2306, 0.5049, 0.9326], ["O", 0.9245, 0.7596, 0.763], ["O", 0.1566, 0.1555, 0.8073], ["O", 0.0967, 0.911, 0.7145], ["Ta", 0.3562, 0.3945, 0.5126], ["O", 0.5791, 0.6141, 0.8717], ["O", 0.6291, 0.6304, 0.9925], ["O", 0.7435, 0.5244, 0.8154], ["O", 0.4271, 0.4902, 0.4746], ["O", 0.6645, 0.6013, 0.4574], ["O", 0.3199, 0.1683, 0.6416], ["O", 0.9668, 0.6811, 0.9243], ["O", 0.5762, 0.1438, 0.46], ["O", 0.8684, 0.4419, 0.4512], ["Ta", 0.7404, 0.3118, 0.9258], ["O", 0.7046, 0.5733, 0.5482], ["Ta", 0.0641, 0.5406, 0.9314], ["O", 0.6573, 0.3852, 0.4908], ["Ta", 0.8965, 0.4816, 0.838], ["O", 0.5088, 0.4914, 0.7927], ["O", 0.5191, 0.058, 0.6896], ["O", 0.8313, 0.8834, 0.8712], ["Ta", 0.0937, 0.8471, 0.7654], ["O", 0.0029, 0.4193, 0.9599], ["O", 0.4311, 0.2391, 0.8966], ["O", 0.6254, 0.9908, 0.6198], ["O", 0.9562, 0.3265, 0.8247], ["O", 0.4725, 0.8345, 0.6529], ["Ta", 0.3035, 0.0701, 0.7952], ["Ta", 0.7558, 0.4717, 0.6842], ["O", 0.2039, 0.3002, 0.8897], ["Ta", 0.6145, 0.9165, 0.6731], ["O", 0.6899, 0.7666, 0.6531], ["Ta", 0.7652, 0.5091, 0.4997], ["O", 0.2531, 0.0581, 0.4922], ["O", 0.8776, 0.4121, 0.5302], ["O", 0.0806, 0.6499, 0.5379], ["O", 0.6074, 0.4352, 0.7034], ["Ta", 0.7081, 0.0133, 0.8804], ["O", 0.8211, 0.5839, 0.7184], ["Ta", 0.408, 0.6789, 0.6518], ["O", 0.8488, 0.2609, 0.9627], ["O", 0.9786, 0.7306, 0.6849]]}, "definitions": "The barrier for holes is the channel's valence edge less the insulator's, and that for electrons is the insulator's conduction edge less the channel's. By our own rule, the glass's valence edge passes over one filled level for every 20 anions, which in oxides usually puts it 0.2 to 0.7 eV under the highest, and with nitrogen can put it further. Its conduction edge passes over up to as many empty levels that are spread over fewer than ten atoms.", "run_times": ["r²SCAN and HSE06 on the channel's crystal in our DFT code (8 atoms): 85 s on 16 vCPUs (Intel Xeon).", "melt, quench and vibrations of the glass with PET-MAD, 6 runs (98 atoms): 900 to 1,981 s each on 4 vCPUs (AMD EPYC, Intel Xeon).", "r²SCAN relaxation of the glass in our DFT code, 6 runs (98 atoms): 135 to 507 s each on 16 vCPUs (AMD EPYC, Intel Xeon).", "levels of the glass in our DFT code, once with HSE06 and twice with dielectric-dependent PBE0, 6 runs (98 atoms): 205 to 414 s each on 16 vCPUs (AMD EPYC).", "melt and quench of the insulator on the channel with PET-MAD, 10 runs (226 atoms): 549 to 1,226 s each on 16 vCPUs (AMD EPYC, Intel Xeon).", "r²SCAN relaxation of the stack in our DFT code, 10 runs (226 atoms): 208 to 638 s each on 16 vCPUs (AMD EPYC, Intel Xeon)."]}